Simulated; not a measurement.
{"material": "I4/mcm Co₂B(101) on I4/mmm Mn₂Au(103)", "family": "joints between two conductors", "design": {"substrate": "Mn2Au", "film": "Co2B", "fit": 1}, "method": "One abrupt interface between two stoichiometric slabs in vacuum, at 0 K, with the film strained to the substrate. Indices are on the axes of each space group's standard setting. Each crystal was relaxed beforehand in r²SCAN+rVV10 in VASP. The learned potential PET-MAD ranked its faces and endings, and with D3 chose the arrangement, and but for magnetic metals and some other magnets set the film's thinning and inner displacements and each slab's far face, which DFT holds as they are. r²SCAN+rVV10 in our DFT code (PAW, 480 eV, dipole correction) relaxed up to 6 Å on each side of the interface, and the same atoms of each slab alone, for up to three pairs of endings. The values are those of the pair with the highest work of separation less the cost of its two cuts, which is the potential's less what the bare slabs gain in DFT.", "check_against_measurements": {"summary": "The works were compared with published values for 30 pairs. The 6 pairs of solid elements, whose values rest on estimated surface energies, were 0.27 J/m² off (root mean square), but the 24 of a metal on a carbide, nitride or boride, mostly measured as liquid drops and then raised by 28% (the median by which the solid metals' calculated surface energies exceed their liquids' measured surface tensions), were 1.3 J/m² too high on average, and their differences hardly beat predicting none (1.15 against 1.26 J/m²). The work functions of 41 faces, nearly all of elements, were 0.31 eV off, and 0.11 eV too low on average. Works between other compounds, and the distance, are unchecked. About a fifth of the library was added after this comparison: most of its magnets, ordered alloys and semimetals, every crystal of over 24 atoms, and those with Pr, Nd or a noble gas.", "properties": {"work of separation": {"bar": "missed, with an error in a change of 1.18 J/m², against a bar of 0.45 and 1.44 for predicting no change", "least_change_taken_as_resolved": "1.45 J/m²"}, "contact potential": {"bar": "missed, with an error in a change of 0.41 eV, against a bar of 0.30 and 0.82 for predicting no change", "least_change_taken_as_resolved": "0.45 eV"}}}, "warnings": ["r²SCAN often makes a magnetic metal's moments too large, as it may Mn₂Au's.", "Only one relative direction of the two magnets' spins was tried.", "Nothing tests how far the two crystals would react in time, or whether this interface could be grown. Other faces, endings or oxygen contents can give very different values."], "substrate": {"formula": "Mn2Au", "space_group": "I4/mmm", "lattice_lengths_A": [3.306, 3.306, 8.453], "face": "(103)", "cells_in_the_ending": 1, "outer_planes_before_relaxing": "Mn₂Au, Mn₂Au at 2.2 Å", "on_the_relaxed_bare_face": "each element's outermost atom lies at a depth of 0.0 Å for Mn and 0.1 Å for Au", "space_group_note": "The group is that without the spins. The cell was relaxed in a magnetic order of lower symmetry.", "bare_work_function_eV": 4.48}, "film": {"formula": "Co2B", "space_group": "I4/mcm", "lattice_lengths_A": [4.914, 4.914, 4.244], "face": "(101)", "cells_in_the_ending": 1, "outer_planes_before_relaxing": "CoB, Co at 0.5 Å, CoB at 1.7 Å, Co at 2.1 Å", "on_the_relaxed_bare_face": "each element's outermost atom lies at a depth of 0.0 Å for Co and 0.3 Å for B", "note": "The lattice lengths are the unstrained crystal's, and the bare levels the strained film's.", "bare_work_function_eV": 4.5}, "fit": "4 cells of Co₂B(101) on 3 of Mn₂Au(103), with [1-1-1] along [3-3-1], in 64.6 Å² and 138 atoms; the film is strained by +0.9% and +0.4% in the plane and −0.7% along its normal", "values": {"work_of_separation_J_per_m2": 3.53, "shortest_distance_across_A": 2.26, "contact_potential_eV": 0.02}, "standard_errors": {}, "definitions": {"work_of_separation_J_per_m2": "The energy to part the interface into two relaxed slabs, with the film still strained.", "shortest_distance_across_A": "The shortest distance between an atom of the substrate and one of the film.", "contact_potential_eV": "The film's work function less the substrate's, on the bare faces that join."}, "search": ["the learned potential PET-MAD, with D3's dispersion, relaxed 32 placings, and has a work of separation of 4.20 J/m² for this one", "Mn₂Au ends, before relaxing and in one cell of its face, in Mn₂Au, Mn₂Au at 2.2 Å", "Co₂B ends, before relaxing and in one cell of its face, in CoB, Co at 0.5 Å, CoB at 1.7 Å, Co at 2.1 Å", "the potential has no spin, and was given V in place of Mn and Ni in place of Co", "in the search, magnetic Mn₂Au kept its bulk's structure throughout", "in the search, ferromagnetic Co₂B kept its bulk's structure throughout"], "other_endings": [], "bonding": "shortest distance across 2.26 Å (B–Mn, the film's atom first); contacts within 1.17 times their covalent radii and 0.7 Å of both atoms' shortest: B–Mn 4.6 per nm² at 2.26–2.61 Å, Co–Mn 18.6 per nm² at 2.28–2.95 Å, B–Au 3.1 per nm² at 2.29–2.41 Å, Co–Au 10.8 per nm² at 2.53–2.98 Å", "magnetism": ["bulk Mn₂Au is antiferromagnetic, with 4.0 µB on Mn, which came lowest from 8 collinear starts in VASP's r²SCAN before it was relaxed, by 216 meV for each magnetic atom; longer and non-collinear orders weren't tried, and the real crystal's may differ", "in our DFT code's spheres, which differ from VASP's, its magnetic atoms nearest the interface have 3.4 to 3.9 µB on Mn, against 4.2 µB on Mn at the bare face; inside the slab they have 3.9 to 4.0 µB on Mn", "Mn₂Au's cells are counted as magnetic ones, and its slab's moments needn't cancel", "with spins started as in the bulk, the joined cell has 76.1 µB, and its parts 79.5"], "moments_of_the_structures_atoms_bohr_magnetons": [4.21, -0.02, -4.14, 3.98, -0.01, -3.96, 3.97, -0.0, -3.94, 3.95, 0.0, -3.97, 3.99, 0.01, -3.99, 3.75, 0.06, -3.74, 4.21, -0.02, -4.14, 3.98, -0.01, -3.96, 3.98, -0.0, -3.98, 3.95, -0.0, -3.93, 3.93, 0.0, -3.83, 3.6, 0.02, -3.63, 4.21, -0.02, -4.14, 3.98, -0.01, -3.96, 3.97, -0.0, -3.98, 3.96, -0.0, -3.97, 4.0, 0.01, -3.98, 3.39, 0.05, -3.91, 1.69, -0.11, 1.66, 1.37, -0.06, 1.46, 1.4, -0.07, 1.42, 1.46, -0.07, 1.41, 1.47, -0.07, 1.42, 1.39, -0.06, 1.49, 1.66, -0.08, 1.18, 1.7, -0.11, 1.66, 1.36, -0.06, 1.46, 1.39, -0.07, 1.42, 1.46, -0.07, 1.41, 1.42, -0.07, 1.44, 1.46, -0.06, 1.37, 1.32, -0.04, 1.31, 1.69, -0.12, 1.67, 1.36, -0.06, 1.49, 1.4, -0.07, 1.42, 1.43, -0.07, 1.41, 1.5, -0.07, 1.38, 1.33, -0.07, 1.46, 1.5, -0.03, 1.24, 1.69, -0.12, 1.67, 1.36, -0.06, 1.49, 1.4, -0.07, 1.41, 1.42, -0.07, 1.4, 1.47, -0.07, 1.41, 1.38, -0.06, 1.43, 1.42, -0.09, 0.89], "structure": {"cell_A": [[-4.959, -6.516, 0.0], [4.959, -6.516, 0.0], [0.0, 0.0, 35.84]], "symbols": "Mn Au Mn Mn Au Mn Mn Au Mn Mn Au Mn Mn Au Mn Mn Au Mn Mn Au Mn Mn Au Mn Mn Au Mn Mn Au Mn Mn Au Mn Mn Au Mn Mn Au Mn Mn Au Mn Mn Au Mn Mn Au Mn Mn Au Mn Mn Au Mn Co B Co Co B Co Co B Co Co B Co Co B Co Co B Co Co B Co Co B Co Co B Co Co B Co Co B Co Co B Co Co B Co Co B Co Co B Co Co B Co Co B Co Co B Co Co B Co Co B Co Co B Co Co B Co Co B Co Co B Co Co B Co Co B Co Co B Co Co B Co", "substrate_atoms": 54, "positions_from_the_learned_potential_A": [[-1.65, -2.63, 6.57], [0.0, -0.45, 6.58], [0.0, -4.78, 6.59], [-1.65, -5.15, 8.71], [0.0, -2.97, 8.72], [3.31, -7.3, 8.74], [-0.0, -1.15, 10.86], [0.0, -5.48, 10.87], [-1.65, -3.3, 10.88], [-0.0, -3.67, 13.0], [3.31, -8.0, 13.01], [-1.65, -5.82, 13.03], [-0.0, -6.18, 15.15], [-1.65, -4.0, 15.16], [0.0, -1.82, 15.17], [-1.65, -2.18, 17.29], [-1.65, -6.52, 17.3], [0.0, -4.33, 17.32], [1.65, -2.63, 6.57], [-1.65, -6.97, 6.58], [3.31, -4.78, 6.59], [1.65, -5.15, 8.71], [-1.65, -9.48, 8.72], [-3.31, -7.3, 8.74], [-1.65, -7.67, 10.86], [3.31, -5.48, 10.87], [1.65, -3.3, 10.88], [-1.65, -10.18, 13.0], [-3.31, -8.0, 13.01], [1.65, -5.82, 13.03], [3.31, -6.18, 15.15], [1.65, -4.0, 15.16], [-1.65, -8.33, 15.17], [1.65, -2.18, 17.29], [1.65, -6.52, 17.3], [-1.65, -10.85, 17.32], [0.0, -9.15, 6.57], [1.65, -6.97, 6.58], [-3.31, -4.78, 6.59], [0.0, -11.67, 8.71], [1.65, -9.48, 8.72], [0.0, -7.3, 8.74], [1.65, -7.67, 10.86], [-3.31, -5.48, 10.87], [0.0, -9.82, 10.88], [1.65, -10.18, 13.0], [0.0, -8.0, 13.01], [0.0, -12.33, 13.03], [-3.31, -6.18, 15.15], [0.0, -10.52, 15.16], [1.65, -8.33, 15.17], [-0.0, -8.7, 17.29], [0.0, 0.0, 17.3], [1.65, -10.85, 17.32], [0.48, -3.76, 29.27], [2.12, -5.08, 29.01], [-2.0, -9.66, 28.75], [3.77, -5.15, 27.68], [2.12, -6.47, 27.42], [1.29, -4.54, 27.16], [-2.0, -9.8, 26.08], [-2.84, -7.86, 25.82], [2.96, -5.93, 25.56], [1.29, -4.67, 24.49], [-2.84, -9.26, 24.23], [-1.19, -10.58, 23.97], [2.96, -6.07, 22.9], [2.12, -4.13, 22.64], [-2.0, -8.72, 22.37], [-1.19, -10.72, 21.3], [2.12, -5.52, 21.04], [1.29, -3.59, 20.78], [-2.0, -8.85, 19.71], [2.12, -6.92, 19.45], [2.96, -4.98, 19.19], [2.96, -7.01, 29.27], [-0.36, -1.82, 29.01], [-4.48, -6.41, 28.75], [1.29, -1.89, 27.68], [-0.36, -3.22, 27.42], [3.77, -7.8, 27.16], [-4.48, -6.54, 26.08], [-0.36, -11.12, 25.82], [0.48, -2.67, 25.56], [3.77, -7.93, 24.49], [-0.36, -12.51, 24.23], [-3.67, -7.32, 23.97], [0.48, -2.81, 22.9], [-0.36, -0.87, 22.64], [0.48, -11.97, 22.37], [-3.67, -7.46, 21.3], [-0.36, -2.27, 21.04], [3.77, -6.85, 20.78], [0.48, -12.11, 19.71], [-0.36, -3.66, 19.45], [0.48, -1.72, 19.19], [-2.0, -7.01, 29.27], [-0.36, -8.34, 29.01], [0.48, -6.41, 28.75], [1.29, -8.41, 27.68], [-0.36, -9.73, 27.42], [-1.19, -7.8, 27.16], [0.48, -6.54, 26.08], [-0.36, -4.61, 25.82], [0.48, -9.19, 25.56], [-1.19, -7.93, 24.49], [-0.36, -6.0, 24.23], [1.29, -7.32, 23.97], [0.48, -9.32, 22.9], [-0.36, -7.39, 22.64], [0.48, -5.46, 22.37], [1.29, -7.46, 21.3], [-0.36, -8.78, 21.04], [-1.19, -6.85, 20.78], [0.48, -5.59, 19.71], [-0.36, -10.17, 19.45], [0.48, -8.24, 19.19], [0.48, -10.27, 29.27], [-2.84, -5.08, 29.01], [-2.0, -3.15, 28.75], [-1.19, -5.15, 27.68], [-2.84, -6.47, 27.42], [1.29, -11.06, 27.16], [-2.0, -3.28, 26.08], [2.12, -7.86, 25.82], [-2.0, -5.93, 25.56], [1.29, -11.19, 24.49], [2.12, -9.26, 24.23], [-1.19, -4.07, 23.97], [-2.0, -6.07, 22.9], [-2.84, -4.13, 22.64], [2.96, -8.72, 22.37], [-1.19, -4.2, 21.3], [-2.84, -5.52, 21.04], [1.29, -10.11, 20.78], [2.96, -8.85, 19.71], [-2.84, -6.92, 19.45], [-2.0, -4.98, 19.19]], "relaxed_positions_A": [[-1.65, -2.63, 6.57], [0.0, -0.45, 6.58], [0.0, -4.78, 6.59], [-1.65, -5.15, 8.71], [0.0, -2.97, 8.72], [3.31, -7.3, 8.74], [0.0, -1.15, 10.86], [0.0, -5.48, 10.87], [-1.65, -3.3, 10.88], [-0.07, -3.66, 13.01], [3.28, -7.97, 13.01], [-1.66, -5.83, 13.05], [0.01, -6.19, 15.17], [-1.68, -4.04, 15.28], [-0.07, -1.81, 15.18], [-1.62, -2.24, 17.46], [-1.62, -6.5, 17.3], [0.11, -4.27, 17.41], [1.65, -2.63, 6.57], [-1.65, -6.97, 6.58], [3.31, -4.78, 6.59], [1.65, -5.15, 8.71], [-1.65, -9.48, 8.72], [-3.31, -7.3, 8.74], [-1.65, -7.67, 10.86], [3.31, -5.48, 10.87], [1.65, -3.3, 10.88], [-1.66, -10.18, 13.0], [-3.34, -8.0, 13.01], [1.63, -5.8, 13.01], [3.25, -6.13, 15.11], [1.57, -3.96, 15.11], [-1.66, -8.34, 15.09], [1.69, -2.07, 17.2], [1.65, -6.56, 17.34], [-1.68, -10.66, 17.14], [0.0, -9.15, 6.57], [1.65, -6.97, 6.58], [-3.31, -4.78, 6.59], [0.0, -11.67, 8.71], [1.65, -9.48, 8.72], [0.0, -7.3, 8.74], [1.65, -7.67, 10.86], [-3.31, -5.48, 10.87], [0.0, -9.82, 10.88], [1.69, -10.19, 13.01], [0.02, -8.0, 13.01], [0.0, -12.33, 13.01], [-3.33, -6.2, 15.18], [0.05, -10.54, 15.11], [1.67, -8.35, 15.21], [-0.16, -8.7, 17.13], [-0.15, 0.03, 17.26], [1.44, -10.74, 17.51], [0.51, -3.79, 29.24], [2.15, -5.11, 28.98], [-1.97, -9.69, 28.72], [3.8, -5.18, 27.65], [2.15, -6.5, 27.39], [1.32, -4.57, 27.13], [-1.97, -9.83, 26.05], [-2.81, -7.9, 25.79], [2.99, -5.96, 25.53], [1.32, -4.7, 24.46], [-2.81, -9.29, 24.2], [-1.16, -10.61, 23.94], [2.99, -6.08, 22.87], [2.17, -4.15, 22.57], [-1.96, -8.75, 22.32], [-1.14, -10.74, 21.25], [2.13, -5.59, 20.99], [1.35, -3.6, 20.68], [-1.99, -8.88, 19.43], [2.17, -6.93, 19.55], [3.05, -5.12, 19.23], [2.99, -7.05, 29.24], [-0.33, -1.85, 28.98], [-4.45, -6.44, 28.72], [1.32, -1.92, 27.65], [-0.33, -3.25, 27.39], [3.8, -7.83, 27.13], [-4.45, -6.57, 26.05], [-0.33, -11.15, 25.79], [0.51, -2.7, 25.53], [3.8, -7.96, 24.46], [-0.33, -12.55, 24.2], [-3.64, -7.35, 23.94], [0.53, -2.84, 22.85], [-0.31, -0.91, 22.61], [0.52, -12.02, 22.34], [-3.62, -7.5, 21.24], [-0.34, -2.32, 21.01], [3.83, -6.89, 20.77], [0.51, -12.14, 19.64], [-0.4, -3.6, 19.5], [0.42, -1.75, 19.17], [-1.97, -7.05, 29.24], [-0.33, -8.37, 28.98], [0.51, -6.44, 28.72], [1.32, -8.44, 27.65], [-0.33, -9.76, 27.39], [-1.16, -7.83, 27.13], [0.51, -6.57, 26.05], [-0.33, -4.64, 25.79], [0.51, -9.22, 25.53], [-1.16, -7.96, 24.46], [-0.33, -6.03, 24.2], [1.32, -7.35, 23.94], [0.5, -9.36, 22.86], [-0.34, -7.4, 22.61], [0.52, -5.48, 22.35], [1.31, -7.49, 21.35], [-0.36, -8.86, 20.91], [-1.16, -6.92, 20.69], [0.5, -5.63, 19.65], [-0.32, -10.18, 19.31], [0.63, -8.32, 19.24], [0.51, -10.3, 29.24], [-2.81, -5.11, 28.98], [-1.97, -3.18, 28.72], [-1.16, -5.18, 27.65], [-2.81, -6.5, 27.39], [1.32, -11.09, 27.13], [-1.97, -3.31, 26.05], [2.15, -7.9, 25.79], [-1.97, -5.96, 25.53], [1.32, -11.22, 24.46], [2.15, -9.29, 24.2], [-1.16, -4.1, 23.94], [-1.97, -6.1, 22.85], [-2.81, -4.15, 22.62], [2.99, -8.75, 22.37], [-1.15, -4.24, 21.34], [-2.81, -5.59, 20.93], [1.3, -10.17, 20.75], [2.92, -8.87, 19.8], [-2.83, -6.88, 19.36], [-1.94, -4.91, 19.25]], "largest_force_eV_per_A": 0.066}, "run_times": ["structure search with the learned potential PET-MAD and D3 (138 atoms): 197 s on 16 vCPUs (Intel Xeon).", "r²SCAN+rVV10 relaxation of a slab in our DFT code, 3 runs (54 to 138 atoms): 116 to 2,704 s each on 16 vCPUs (AMD EPYC, Intel Xeon).", "r²SCAN+rVV10 single point of a slab in our DFT code (138 atoms): 660 s on 60 vCPUs (AMD EPYC).", "r²SCAN+rVV10 single point of a slab in our DFT code, 2 runs (54 to 84 atoms): 53 to 442 s each on 16 vCPUs (AMD EPYC)."]}